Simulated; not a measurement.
{"formula": "K2LiAlP2", "space_group": "Ibam", "property": "point defect", "of": {"defect": "Co on Li's site"}, "method": {"name": "HSE06 supercell at one k-point, with the atoms held where r²SCAN left them after a search in PBEsol, and corrected for its size", "program": "VASP 6.6.1, with our DFT code for the band gap and the permittivities, and pydefect 0.10.1 for the correction", "known_error": "Twelve levels of V to Ni in five semiconductors, none an oxide or halide, lay 0.2 eV too near the valence band on average and up to 0.75."}, "notes": ["Charges from +4 to −2 were calculated, in a supercell of 60 atoms whose images lie 12.1 Å apart. There, at one mean-value k-point, away from Γ, VASP relaxed 36 defect structures with PBEsol, and then, with r²SCAN, the best at each charge that the defect held. A relaxation stops, often at its first step in the second functional, once it is predicted to gain under 4 meV more in the first or 8 meV in the second, and that gain is counted. One that runs out of steps may have up to 50 meV left. The size correction (after Kumagai and Oba) uses a static permittivity of 8.3 to 11.1 by axis.", "Where Co has a partly filled d or f shell, its levels are less sure, since its structures and spins come from semilocal functionals, and a hybrid too can misplace such a shell.", "Only the nearest neighbours are listed, so longer bonds may be left out.", "The remaining notes are on the crystal's structure and ground state.", "The gap in r²SCAN is typically 20 to 30% too narrow, by our tests."], "caution": "Some of these results are doubtful; see the notes after them.", "values": {"host_band_gap_eV": 2.64, "stable_charges": [1, 0], "transition_levels": [{"charges": "+1/0", "above_valence_band_eV": 1.11, "below_conduction_band_eV": 1.53}]}, "structure": {"cell": {"a": 6.145, "b": 14.741, "c": 6.092}, "sites": [["K", "8j", 0.2265, 0.1741, 0], ["Li", "4a", 0, 0, 0.25], ["Al", "4b", 0.5, 0, 0.25], ["P", "8j", 0.2207, 0.4114, 0]], "relaxed_in": "r²SCAN", "starting_structure": "a calculated one from the Materials Project"}, "ground_state": {"method": "r²SCAN", "program": "our DFT code", "energy_above_hull_meV_per_atom": 0, "magnetic_order": "none"}, "notes_on_the_results": {"notes": ["VASP then ran HSE06 on six of the defect's structures and on the perfect cell, with the atoms held. Those are the states that were stable in r²SCAN or might become so, with any other spin that lay lowest in PBEsol but that neither of the two could hold, and the hybrid hasn't tested any other charge. The valence-band top is the perfect cell's highest level, moved by r²SCAN's step from its k-point to the true top, and the gap of 2.6 eV is HSE06's by our DFT code.", "As the Fermi level rises through the gap, the defect's charge goes from +1 to 0. (+1/0) lies 1.11 eV above the valence-band top and 1.53 eV below the conduction-band bottom. No negative state was found to be stable in the gap (though the crossing (0/−1) lies only 0.33 eV inside the conduction band).", "Counting from the valence-band top, the study from r²SCAN's energies, in the same gap, has (+2/+1) at 0.21 eV; (+1/0) at 0.91 eV; (0/−1) at 2.56 eV. Not all of that study's levels are settled.", "At a charge of +1, with three unpaired electrons and 93% of the atoms' spin on one Co, it has 4 P at 2.50 Å, 2 Li at 3.08 Å and 2 Al at 3.08 Å, where Li had 4 P at 2.64 Å, 2 Li at 3.05 Å and 2 Al at 3.07 Å. At a charge of 0, with two unpaired electrons and 97% of the atoms' spin on one Co, it has 4 P at 2.52 to 2.62 Å, 2 Li at 3.01 Å and 2 Al at 3.02 Å, where Li had 4 P at 2.64 Å, 2 Li at 3.05 Å and 2 Al at 3.07 Å.", "In HSE06 some of the charge is in a band at a charge of +4, so that state is left out.", "In r²SCAN another spin lay about as low at a charge of +2. The hybrid may not have been run with that spin, so such a charge may be more stable than it seems here.", "HSE06 often makes so wide a gap too narrow, by a few tenths of an eV or, in the widest, by over 2 eV, so levels may lie further from one edge or both than is given, and one just inside the true gap may be missed."]}, "run_times": {"this_property": ["Our DFT code, r²SCAN single point (12 atoms, 32 k-points): 4 s on 4 vCPUs (AMD EPYC).", "Our DFT code, HSE06 single point with band energies (12 atoms, 32 k-points, bands at 8 k-points): 2.7 min on 16 vCPUs (Intel Xeon).", "Our DFT code, r²SCAN single point with band energies (12 atoms, 64 k-points, bands at 4 k-points): 10 s on 4 vCPUs (Intel Xeon).", "Our DFT code, r²SCAN DFPT Γ-point phonons, permittivity and Born charges with their ground state (12 atoms, 64 k-points, further k-points of its own for the field's response): 33 s on 4 vCPUs (AMD EPYC).", "pydefect, finite-size charge corrections, 43 runs: 2 to 3 s each on 4 vCPUs, summing to 1.7 min.", "Its runs, timed or not, include those on the perfect crystal, and the semilocal search for the defect's structures."]}}